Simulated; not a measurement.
{"material": "amorphous SiO₂/largely crystalline HfO₂ with an oxide layer of 75% Pb and 25% Sr", "family": "dipole layers between amorphous silica and largely crystalline hafnia", "design": {"dopant": "Pb", "codopant": "Sr", "share": 25}, "added_cations_1e14_per_cm2": {"Pb": 5.44, "Sr": 1.81}, "method": "Learned potentials made this structure. NEP89 quenched the two films, and PET-MAD relaxed them, and then, with every mass set to 25 u, melted the middle of the stack at 5000 K, held it at 3200 K for 4.5 ps, cooled it to 1400 K in 9 ps and then to 100 K, and relaxed it. r²SCAN at 500 eV (PAW, Γ point, dipole correction) then relaxed it for up to 12 steps, towards 0.12 eV/Å. Atoms tagged 0 stayed where the potentials put them, and those tagged 2 moved as one body. The undoped stacks' and crystalline oxides' values were calculated beforehand in the DFT code, with the same PAW files. A threshold shift is the vacuum step of a blank, which is the same stack with a layer of HfO₂, less this stack's.", "check_against_measurements": "This method missed its check: for six elements, differences between mean shifts were 0.32 V off, where 0.25 was allowed and predicting no change gives 0.44. That supports a large change's direction, and not its size. The other quantities are unchecked. No measured shift was compared for Pb. Measured with Sr alone, in other stacks: the most negative of five caps of unknown dose (Kirsch et al., Applied Physics Letters, 2008), whose shifts were 0.25 to 0.6 V in size (Sivasubramani et al., VLSI Symposium 2007).", "limits": "There is no silicon channel, gate metal or fixed charge, and the layer was put at the interface by hand. The potentials have no explicit long-range electrostatics. PET-MAD's energies favour large dipoles more than r²SCAN's do, so it probably exaggerates differences between layers. The slab's free faces can set its gap. The melt's height is fixed by an assumed volume for each oxide, which the added thickness mostly repeats.", "note": "This is one small glass. Its step scatters from glass to glass by 0.6 to 1.2 V, depending on the layer, so only the mean of many is a prediction. A state's shares are as the DFT code divides it among the atoms, and another division would give other shares.", "zero_of_the_shifts": "The blank only adds HfO₂ to HfO₂, which should shift nothing, yet its vacuum step lies 0.26 ± 0.05 V from that of the stack with no layer, for an unknown cause. So the zero of these shifts is unsure by about that much, and those from the blank were mostly more negative than the measured ones.", "threshold_shift_of_all_cells_V": {"mean": -1.01, "standard_error": 0.082, "cells": 128, "mean_from_the_stack_with_no_layer": -0.745}, "r2SCAN": {"vacuum_step_hafnia_less_silica_eV": -0.826, "slab_gap_eV": 3.767, "highest_filled_state_shares": {"O": 0.75, "Si": 0.01, "Hf": 0.03, "Pb": 0.2, "Sr": 0.0}, "lowest_empty_state_shares": {"O": 0.41, "Si": 0.01, "Hf": 0.05, "Pb": 0.52, "Sr": 0.0}, "threshold_shift_V": 0.029, "largest_force_left_eV_per_angstrom": 0.084, "dopants": {"Pb": {"effective_coordination_number": 3.21, "oxygen_bond_angstrom": 2.323, "share_of_its_oxygens_on_Si": 0.38, "share_of_its_oxygens_on_Hf": 0.81}, "Sr": {"effective_coordination_number": 5.87, "oxygen_bond_angstrom": 2.581, "share_of_its_oxygens_on_Si": 0.08, "share_of_its_oxygens_on_Hf": 1.0}}, "Si_O_Si_bridges": 44, "oxygens_on_one_Si": 8, "O_O_bonds": 0}, "structure_from_the_learned_potentials": {"cell_angstrom": [10.5, 10.5, 29.0], "elements": "O Si O O Si O O O Si O O O Si Si O O Si O O Si Si Si O O O O O O O Si Si O O Si O Si Si O Si O O O O O O O Si O O Si O Si O Si O Si O O O Si O O O Si O O Si Si O O O O O O Hf O O Hf O Hf O Hf O O Hf O O O O O O Hf O O Hf Hf O O Hf O Hf O O O O O O Hf Hf Hf O Hf O Hf Hf O Hf O O O O Hf O O O Hf Hf O O Hf O O O Hf O O Hf O O O Hf O O O Pb O O O O Pb O Sr Pb Pb Pb Pb O Sr O O", "tags": "1110100111100111100000000110110111001101000010001111101001101001000010112221222212112121221121211111221121111122211211221122122112221211122212211111111111111111", "positions_angstrom": [[8.663, 1.956, 8.652], [8.263, 2.811, 11.788], [6.008, 6.196, 8.842], [5.727, 4.44, 7.097], [4.832, 7.073, 11.789], [9.86, 3.636, 5.698], [4.069, 10.345, 7.436], [7.644, 7.98, 10.246], [0.499, 2.587, 11.6], [6.706, 3.693, 9.303], [8.014, 8.371, 12.887], [3.89, 1.062, 5.094], [5.192, 7.603, 5.882], [3.451, 5.917, 14.039], [0.47, 5.411, 9.844], [3.112, 5.87, 8.938], [1.554, 6.332, 9.077], [2.062, 2.992, 5.446], [9.553, 6.292, 5.855], [6.739, 4.906, 8.255], [4.602, 10.347, 5.891], [10.162, 10.208, 6.323], [0.714, 2.523, 7.634], [4.682, 3.587, 5.009], [3.867, 2.398, 7.352], [7.537, 3.428, 13.029], [1.892, 1.891, 11.975], [0.279, 1.008, 5.526], [0.382, 2.125, 10.045], [8.572, 8.694, 9.153], [3.622, 2.554, 5.732], [1.444, 7.786, 9.78], [4.851, 5.973, 14.893], [7.822, 7.292, 11.724], [6.201, 0.14, 6.058], [4.479, 6.776, 8.725], [0.784, 9.028, 10.564], [1.662, 10.328, 10.179], [4.22, 1.172, 8.378], [3.428, 10.482, 12.24], [7.399, 4.626, 5.121], [4.439, 8.884, 5.184], [8.222, 4.952, 7.568], [5.248, 6.187, 5.087], [5.865, 1.305, 8.723], [1.017, 6.368, 7.563], [5.783, 4.693, 5.505], [9.318, 7.638, 8.191], [0.886, 8.914, 12.173], [9.988, 5.066, 11.073], [3.563, 1.339, 9.84], [2.658, 0.757, 11.064], [9.638, 1.99, 12.285], [8.778, 4.847, 6.022], [4.571, 8.323, 12.803], [7.301, 9.563, 6.561], [8.658, 9.953, 5.782], [8.846, 3.958, 10.761], [3.86, 5.9, 12.425], [10.303, 7.266, 6.947], [2.503, 7.228, 14.325], [10.142, 0.188, 7.877], [4.367, 7.405, 7.252], [7.159, 2.13, 9.289], [7.586, 9.566, 8.164], [0.325, 8.695, 6.293], [10.347, 1.604, 8.645], [0.586, 2.57, 6.018], [9.185, 6.334, 11.684], [6.732, 8.081, 6.159], [7.353, 1.781, 10.896], [4.478, 7.53, 10.224], [8.769, 9.452, 21.976], [5.269, 6.729, 22.175], [1.77, 8.204, 23.561], [1.802, 4.045, 18.633], [3.511, 1.808, 23.985], [0.016, 0.367, 22.455], [5.262, 4.2, 21.979], [0.016, 5.616, 22.462], [0.008, 9.535, 18.239], [5.271, 8.203, 23.566], [2.699, 5.958, 17.188], [8.804, 4.063, 18.783], [7.017, 0.365, 22.462], [3.515, 0.232, 20.365], [7.015, 1.805, 23.99], [8.104, 8.065, 19.19], [0.019, 9.499, 23.928], [1.767, 6.729, 22.173], [5.789, 1.994, 17.521], [5.18, 4.507, 19.906], [1.766, 1.48, 22.169], [6.648, 2.925, 19.755], [8.763, 2.952, 23.566], [1.68, 6.069, 19.126], [5.598, 0.924, 14.674], [7.818, 5.695, 17.215], [2.21, 4.026, 16.438], [2.292, 8.045, 19.072], [1.764, 2.951, 23.562], [7.022, 9.499, 23.938], [8.835, 1.266, 18.728], [1.704, 1.148, 18.691], [3.519, 7.059, 23.985], [3.428, 9.752, 15.393], [0.109, 2.684, 20.581], [5.329, 1.201, 19.373], [7.08, 3.699, 17.635], [8.886, 6.186, 18.891], [0.016, 1.804, 23.986], [3.517, 5.616, 22.46], [8.768, 6.73, 22.174], [1.77, 9.835, 19.712], [1.972, 2.652, 19.982], [8.766, 1.482, 22.173], [8.912, 9.861, 19.534], [0.857, 9.519, 14.71], [3.521, 9.501, 23.937], [0.02, 7.057, 23.989], [0.009, 5.852, 20.308], [8.747, 2.716, 20.182], [5.274, 9.45, 21.98], [5.267, 1.478, 22.176], [0.058, 6.489, 17.849], [8.77, 8.203, 23.563], [7.016, 5.615, 22.463], [3.55, 5.67, 20.27], [0.034, 10.46, 20.507], [3.516, 0.366, 22.459], [7.007, 4.247, 23.94], [1.773, 9.45, 21.976], [3.153, 2.264, 16.363], [5.263, 2.953, 23.565], [4.04, 2.771, 19.892], [4.811, 10.222, 18.075], [4.45, 0.754, 16.312], [8.758, 4.202, 21.982], [7.021, 7.055, 23.991], [1.764, 4.2, 21.979], [2.566, 9.128, 13.705], [0.009, 4.247, 23.936], [3.512, 4.25, 23.937], [6.823, 5.712, 20.278], [4.869, 6.731, 16.872], [6.938, 0.144, 20.255], [9.742, 9.359, 10.111], [2.648, 4.622, 14.57], [7.618, 3.347, 15.791], [9.179, 4.936, 15.36], [0.515, 4.17, 12.004], [5.674, 8.248, 19.91], [5.81, 10.254, 12.697], [9.619, 9.928, 13.395], [5.816, 3.292, 14.344], [0.051, 1.183, 17.078], [0.323, 3.642, 16.196], [1.348, 8.104, 16.577], [6.384, 6.536, 11.888], [5.361, 4.735, 17.905]]}, "structure_after_r2SCAN": {"cell_angstrom": [10.5, 10.5, 29.0], "elements": "O Si O O Si O O O Si O O O Si Si O O Si O O Si Si Si O O O O O O O Si Si O O Si O Si Si O Si O O O O O O O Si O O Si O Si O Si O Si O O O Si O O O Si O O Si Si O O O O O O Hf O O Hf O Hf O Hf O O Hf O O O O O O Hf O O Hf Hf O O Hf O Hf O O O O O O Hf Hf Hf O Hf O Hf Hf O Hf O O O O Hf O O O Hf Hf O O Hf O O O Hf O O Hf O O O Hf O O O Pb O O O O Pb O Sr Pb Pb Pb Pb O Sr O O", "tags": "1110100111100111100000000110110111001101000010001111101001101001000010112221222212112121221121211111221121111122211211221122122112221211122212211111111111111111", "positions_angstrom": [[8.67, 1.969, 8.624], [8.31, 2.747, 11.755], [6.015, 6.204, 8.819], [5.727, 4.44, 7.097], [4.887, 6.88, 11.708], [9.86, 3.636, 5.698], [4.069, 10.345, 7.436], [7.66, 7.948, 10.241], [0.546, 2.484, 11.616], [6.719, 3.697, 9.309], [8.015, 8.229, 12.875], [3.89, 1.062, 5.094], [5.192, 7.603, 5.882], [3.476, 5.542, 13.785], [0.546, 5.301, 9.822], [3.138, 5.836, 8.91], [1.579, 6.273, 9.057], [2.062, 2.992, 5.446], [9.553, 6.292, 5.855], [6.739, 4.906, 8.255], [4.602, 10.347, 5.891], [10.162, 10.208, 6.323], [0.714, 2.523, 7.634], [4.682, 3.587, 5.009], [3.867, 2.398, 7.352], [7.556, 3.408, 12.957], [1.916, 1.741, 11.992], [0.279, 1.008, 5.526], [0.413, 2.05, 10.053], [8.568, 8.686, 9.15], [3.622, 2.554, 5.732], [1.44, 7.724, 9.746], [4.885, 5.564, 14.625], [7.864, 7.18, 11.677], [6.201, 0.14, 6.058], [4.479, 6.776, 8.725], [0.783, 8.966, 10.518], [1.677, 10.25, 10.133], [4.22, 1.172, 8.378], [3.433, 10.254, 12.17], [7.399, 4.626, 5.121], [4.439, 8.884, 5.184], [8.222, 4.952, 7.568], [5.248, 6.187, 5.087], [5.868, 1.321, 8.702], [1.017, 6.368, 7.563], [5.783, 4.693, 5.505], [9.318, 7.638, 8.191], [0.89, 8.781, 12.113], [10.055, 4.972, 11.044], [3.577, 1.282, 9.851], [2.684, 0.628, 11.053], [9.664, 1.917, 12.291], [8.778, 4.847, 6.022], [4.626, 8.076, 12.778], [7.301, 9.563, 6.561], [8.658, 9.953, 5.782], [8.915, 3.871, 10.72], [3.923, 5.643, 12.182], [10.303, 7.266, 6.947], [2.505, 6.844, 14.051], [10.142, 0.188, 7.877], [4.367, 7.405, 7.252], [7.168, 2.13, 9.272], [7.586, 9.566, 8.164], [0.325, 8.695, 6.293], [10.347, 1.604, 8.645], [0.586, 2.57, 6.018], [9.244, 6.259, 11.602], [6.732, 8.081, 6.159], [7.387, 1.734, 10.863], [4.495, 7.508, 10.212], [8.917, 8.832, 21.666], [5.418, 6.109, 21.865], [1.918, 7.583, 23.25], [1.934, 3.445, 18.29], [3.66, 1.187, 23.674], [0.164, -0.254, 22.144], [5.411, 3.579, 21.668], [0.164, 4.995, 22.151], [0.131, 8.935, 17.923], [5.42, 7.582, 23.255], [2.815, 5.395, 16.886], [8.974, 3.46, 18.51], [7.166, -0.255, 22.152], [3.663, -0.383, 20.059], [7.163, 1.184, 23.68], [8.238, 7.473, 18.886], [0.168, 8.878, 23.618], [1.916, 6.108, 21.863], [5.92, 1.43, 17.275], [5.312, 3.906, 19.594], [1.914, 0.859, 21.858], [6.799, 2.335, 19.475], [8.912, 2.331, 23.255], [1.808, 5.465, 18.834], [5.743, 0.437, 14.453], [7.934, 5.089, 16.961], [2.323, 3.483, 16.099], [2.403, 7.438, 18.763], [1.912, 2.331, 23.252], [7.171, 8.878, 23.628], [8.951, 0.662, 18.443], [1.878, 0.539, 18.359], [3.667, 6.439, 23.674], [3.508, 9.26, 15.267], [0.272, 2.059, 20.287], [5.481, 0.605, 19.126], [7.25, 3.106, 17.383], [9.006, 5.587, 18.631], [0.164, 1.184, 23.676], [3.665, 4.996, 22.149], [8.916, 6.109, 21.864], [1.917, 9.234, 19.401], [2.117, 2.057, 19.641], [8.914, 0.862, 21.862], [9.06, 9.263, 19.222], [0.934, 9.223, 14.652], [3.67, 8.881, 23.626], [0.169, 6.436, 23.679], [0.148, 5.251, 20.014], [8.907, 2.102, 19.894], [5.423, 8.829, 21.669], [5.416, 0.858, 21.866], [0.171, 5.856, 17.562], [8.918, 7.582, 23.252], [7.165, 4.994, 22.153], [3.684, 5.068, 19.953], [0.185, 9.852, 20.192], [3.665, -0.255, 22.148], [7.155, 3.627, 23.629], [1.922, 8.83, 21.665], [3.338, 1.774, 16.038], [5.412, 2.333, 23.254], [4.174, 2.177, 19.625], [5.002, 9.639, 17.812], [4.608, 0.233, 16.088], [8.906, 3.581, 21.671], [7.169, 6.435, 23.68], [1.912, 3.58, 21.669], [2.63, 8.805, 13.571], [0.157, 3.627, 23.625], [3.66, 3.63, 23.626], [6.98, 5.104, 19.956], [4.961, 6.181, 16.647], [7.083, -0.463, 19.969], [9.746, 9.344, 10.094], [2.708, 4.202, 14.248], [7.792, 2.711, 15.552], [9.295, 4.369, 15.093], [0.563, 4.076, 11.998], [5.817, 7.665, 19.584], [5.899, 9.962, 12.449], [9.686, 9.752, 13.386], [5.872, 2.868, 14.255], [0.204, 0.568, 16.742], [0.462, 3.04, 15.839], [1.389, 7.503, 16.307], [6.446, 6.376, 11.778], [5.484, 4.12, 17.593]]}, "run_times": ["melt and quench of 2 cells with the learned potential PET-MAD, 64 runs (160 atoms): 2,044 to 4,398 s each on 4 vCPUs (AMD EPYC, Intel Xeon).", "r²SCAN relaxation, 128 runs (160 atoms): 132 to 1,260 s each on 16 vCPUs (AMD EPYC, Intel Xeon).", "HSE06 single point, 4 runs (160 atoms): 402 to 963 s each on 16 vCPUs (AMD EPYC, Intel Xeon)."]}